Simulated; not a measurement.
{"formula": "Zn2InGa5", "space_group": "Immm", "property": "plasma frequency and Fermi velocity", "method": {"name": "r²SCAN", "program": "The DFT code and BoltzTraP2 26.3.1", "known_error": "In our tests on 28 metals, its plasma frequencies missed the measured ones by 13% in the median and were mostly too high, most of all in the magnets Fe and FeSn, at 1.7 and 2.6 times the measured."}, "notes": ["BoltzTraP2 interpolated the bands from 5541 irreducible k-points. The sums over the Fermi surface are at 300 K, without spin–orbit coupling. The plasma frequency is Drude's, unscreened. All electrons are taken to have one mean free path λ, which isn't calculated. Correlations that make electrons heavier are left out."], "values": {"plasma_frequency_eV": 7.17, "rms_fermi_velocity_1e5_m_per_s": 10.5, "resistivity_times_mean_free_path_1e-16_ohm_m2": 10.7, "lowest_plasma_frequency_eV": 6.54, "highest_plasma_frequency_eV": 8.01, "resistivity_times_mean_free_path_along_best_axis_1e-16_ohm_m2": 9.12, "resistivity_times_mean_free_path_along_worst_axis_1e-16_ohm_m2": 12.4}, "structure": {"cell": {"a": 3.94, "b": 7.558, "c": 9.947}, "sites": [["Zn", "4i", 0, 0, 0.2325], ["In", "2b", 0, 0.5, 0.5], ["Ga", "2c", 0.5, 0.5, 0], ["Ga", "8l", 0, 0.3097, 0.1371]], "relaxed_in": "r²SCAN", "starting_structure": "a calculated one from the Alexandria database"}, "ground_state": {"method": "r²SCAN", "program": "dft", "energy_above_hull_meV_per_atom": 83, "magnetic_order": "none"}, "notes_on_the_results": {"notes": ["The plasma frequency is 8.01 eV along a, 6.87 along b and 6.54 along c, with a root mean square of 7.17. On their own k-mesh, these sums have 0.33 states per eV and atom at the Fermi level.", "The resistivity times λ is 9.12 × 10⁻¹⁶ Ω m² along a, 11.1 along b and 12.4 along c, with a harmonic mean of 10.7."]}, "run_times": {"this_property": ["r²SCAN single point with band energies (8 atoms, 288 k-points, bands at 98 k-points): 15 s on 4 vCPUs (AMD EPYC).", "r²SCAN single point with band energies, 12 runs (8 atoms, 288 k-points): from 12 s (bands at 268 k-points) to 25 s (bands at 1,385 k-points) on 16 vCPUs (AMD EPYC), summing to 3.6 min.", "BoltzTraP2, band interpolation and Boltzmann transport, 4 runs (8 atoms): from 13 s (8 bands, 98 irreducible k-points) to 30 s (8 bands, 1,976 irreducible k-points) on 4 vCPUs (AMD EPYC), summing to 74 s.", "BoltzTraP2, band interpolation and Boltzmann transport (8 atoms, 8 bands, 5,541 irreducible k-points): 2.7 min on 32 vCPUs (AMD EPYC).", "Together these used 2.5 vCPU-hours."]}}